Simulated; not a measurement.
{"formula": "Cd2Si2As3P", "space_group": "C2", "property": "Pockels effect", "method": {"name": "r²SCAN perturbation theory for χ⁽²⁾, the Raman tensors, the Born charges and the vibrations at Γ, in a clamped cell at 0 K and at low optical frequency", "program": "The DFT code, with our own scripts for combining those by Veithen, Gonze and Ghosez's formula", "known_error": "The error of these figures isn't known, since our tests against measurement counted no such run."}, "notes": ["The remaining notes are on the crystal's structure and ground state.", "The gap in r²SCAN is typically 20 to 30% too narrow, by our tests."], "caution": "Some of these results are doubtful; see the notes after them.", "structure": {"cell": {"a": 12.241, "b": 5.881, "c": 5.842, "beta": 117.92}, "sites": [["Cd", "4c", 0.1211, 0, 0.8629], ["Si", "4c", 0.123, 0.5133, 0.3782], ["As", "2a", 0, 0.3008, 0], ["As", "4c", 0.2497, 0.7608, 0.2889], ["P", "2b", 0, 0.7117, 0.5]], "relaxed_in": "r²SCAN", "starting_structure": "a calculated one from the Open Quantum Materials Database"}, "values": {"largest_r_pm_per_V": null, "largest_n3r_pm_per_V": null, "largest_n3r_over_the_permittivity_along_the_field_pm_per_V": null}, "ground_state": {"method": "r²SCAN", "program": "dft", "energy_above_hull_meV_per_atom": 3, "magnetic_order": "none"}, "notes_on_the_results": {"notes": ["This run failed a check, so its figures are only in these notes, as calculated, and aren't given as values. The program's own bound on the numerical error of its third-order response, in r²SCAN, stayed over a quarter of the largest entry on the meshes that were tried.", "The electrons' response keeps r²SCAN's own gap, which is about 1.4 eV on its k-mesh, though a mesh can miss the band edges. The cell is clamped, as above its acoustic resonances, so the part that a piezoelectric strain adds is left out.", "r in pm/V, with its electrons' and its ions' parts in brackets, and x along a, y along b and z normal to both: r₆₁ = −2.99 (−3.01, +0.02), r₁₂ = −2.87 (−3.06, +0.19), r₄₃ = +2.85 (+3.01, −0.16), r₃₂ = +2.77 (+3.01, −0.24), r₄₁ = +2.25 (+2.17, +0.08), r₆₃ = +2.11 (+2.21, −0.10), and the other independent entries are smaller.", "The largest coefficient for any polarisation of the light and direction of the field is 4.23 pm/V, for light polarised at θ = 74° from z and φ = 142° from x, and a field at θ = 76° from z and φ = 146° from x. The clamped permittivity along that field is 13.4.", "Of that coefficient, taken as positive, the electrons give +4.32 pm/V and the ions −0.10. The ions' largest parts come from the vibrations at 88 cm⁻¹ (+0.14 pm/V, with its kinetic energy 43% on Cd, 35% on As and 19% on Si), 119 cm⁻¹ (−0.13 pm/V, with 51% on As, 34% on Cd and 16% on Si) and 129 cm⁻¹ (−0.09 pm/V, with 38% on Cd, 30% on As, 20% on Si and 11% on P).", "The electrons' refractive index n at low frequency is 3.279 for light polarised at θ = 88° from z and φ = 0° from x; 3.307 along b; 3.309 at θ = 2° from z and φ = 180° from x (x lies along a, and z is normal to a and b). A field E changes the refractive index n by −n³rE/2.", "The product n³r reaches 151 pm/V, for about the same light and field as r.", "The ratio of n³r to the clamped permittivity along the field reaches 11.3 pm/V, for about the same light and field as r.", "The k-points, the basis and the real-space grids leave an error of up to about 71% of the largest entry of χ⁽²⁾ or of the Raman tensors. That is the program's own bound, whose part from the k-points was 2 to 25 times the true error in our tests."]}, "run_times": {"this_property": ["r²SCAN DFPT Raman tensors and χ⁽²⁾ with their ground state, 2 runs (8 atoms, 8×8×8 k-mesh for the field's response in a reduced basis): 20 min (4×4×4 k-mesh) and 36 min (6×6×6 k-mesh) on 16 vCPUs (AMD EPYC).", "r²SCAN DFPT Γ-point phonons, permittivity and Born charges with their ground state (8 atoms, 135 k-points, 320-point k-mesh for the field's response in a reduced basis): 6.2 min on 16 vCPUs (AMD EPYC).", "Together these used 16 vCPU-hours."]}}